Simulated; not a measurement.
{"material": "Fm-3m Au(100) on Fm-3m GdSb(100)", "family": "joints between two conductors", "design": {"substrate": "GdSb", "film": "Au", "fit": 1}, "method": "One abrupt interface between two stoichiometric slabs in vacuum, at 0 K, with the film strained to the substrate. Indices are on the axes of each space group's standard setting. Each crystal was relaxed beforehand in r²SCAN+rVV10 in VASP. The learned potential PET-MAD ranked its faces and endings, and with D3 chose the arrangement, and but for magnetic metals and some other magnets set the film's thinning and inner displacements and each slab's far face, which DFT holds as they are. r²SCAN+rVV10 in our DFT code (PAW, 480 eV, dipole correction) relaxed up to 6 Å on each side of the interface, and the same atoms of each slab alone, for up to three pairs of endings. The values are those of the pair with the highest work of separation less the cost of its two cuts, which is the potential's less what the bare slabs gain in DFT.", "check_against_measurements": {"summary": "The works were compared with published values for 30 pairs. The 6 pairs of solid elements, whose values rest on estimated surface energies, were 0.27 J/m² off (root mean square), but the 24 of a metal on a carbide, nitride or boride, mostly measured as liquid drops and then raised by 28% (the median by which the solid metals' calculated surface energies exceed their liquids' measured surface tensions), were 1.3 J/m² too high on average, and their differences hardly beat predicting none (1.15 against 1.26 J/m²). The work functions of 41 faces, nearly all of elements, were 0.31 eV off, and 0.11 eV too low on average. Works between other compounds, and the distance, are unchecked. About a fifth of the library was added after this comparison: most of its magnets, ordered alloys and semimetals, every crystal of over 24 atoms, and those with Pr, Nd or a noble gas.", "properties": {"work of separation": {"bar": "missed, with an error in a change of 1.18 J/m², against a bar of 0.45 and 1.44 for predicting no change", "least_change_taken_as_resolved": "1.45 J/m²"}, "contact potential": {"bar": "missed, with an error in a change of 0.41 eV, against a bar of 0.30 and 0.82 for predicting no change", "least_change_taken_as_resolved": "0.45 eV"}}}, "known_limit": "Where our DFT code holds a lanthanide's 4f shell in the core, it uses pslibrary's PAW files with an added f projector. That projector was set by agreement with VASP, so a repeat in VASP isn't wholly independent.", "warnings": ["The 4f electrons of Gd are held in the core, as for a trivalent atom, by pslibrary's PAW files with an added f projector that was set by agreement with VASP.", "Nothing tests whether the two crystals would react, or whether this interface could be grown. Other faces, endings or oxygen contents can give very different values."], "caution": "Some of these results are doubtful; see the notes after them.", "substrate": {"formula": "GdSb", "space_group": "Fm-3m", "lattice_lengths_A": [6.228, 6.228, 6.228], "face": "(100)", "cells_in_the_ending": 1, "outer_planes_before_relaxing": "GdSb, GdSb at 3.1 Å", "bare_work_function_eV": 4.1}, "film": {"formula": "Au", "space_group": "Fm-3m", "lattice_lengths_A": [4.112, 4.112, 4.112], "face": "(100)", "cells_in_the_ending": 1, "outer_planes_before_relaxing": "Au, Au at 2.1 Å", "note": "The lattice lengths are the unstrained crystal's, and the bare levels the strained film's.", "bare_work_function_eV": 5.12}, "fit": "9 cells of Au(100) on 4 of GdSb(100), with [01-1] along [011], in 77.6 Å² and 86 atoms; the film is strained by +1.0% and +1.0% in the plane and −1.7% along its normal", "values": {"work_of_separation_J_per_m2": 1.82, "shortest_distance_across_A": 2.64, "contact_potential_eV": 1.03}, "standard_errors": {}, "definitions": {"work_of_separation_J_per_m2": "The energy to part the interface into two relaxed slabs, with the film still strained.", "shortest_distance_across_A": "The shortest distance between an atom of the substrate and one of the film.", "contact_potential_eV": "The film's work function less the substrate's, on the bare faces that join."}, "search": ["the learned potential PET-MAD, with D3's dispersion, relaxed 32 placings, and has a work of separation of 1.82 J/m² for this one", "GdSb ends, before relaxing and in one cell of its face, in GdSb, GdSb at 3.1 Å", "the potential has no spin, and was given Y in place of Gd"], "other_endings": [], "bonding": "shortest distance across 2.64 Å (Au–Sb, the film's atom first); contacts within 1.17 times their covalent radii and 0.7 Å of both atoms' shortest: Au–Sb 11.6 per nm² at 2.64–3.15 Å, Au–Gd 15.5 per nm² at 2.90–3.30 Å", "structure": {"cell_A": [[8.808, 0.0, 0.0], [0.0, 8.808, 0.0], [0.0, 0.0, 35.84]], "symbols": "Gd Sb Gd Sb Gd Sb Gd Sb Gd Sb Gd Sb Gd Sb Gd Sb Gd Sb Gd Sb Gd Sb Gd Sb Gd Sb Gd Sb Gd Sb Gd Sb Au Au Au Au Au Au Au Au Au Au Au Au Au Au Au Au Au Au Au Au Au Au Au Au Au Au Au Au Au Au Au Au Au Au Au Au Au Au Au Au Au Au Au Au Au Au Au Au Au Au Au Au Au Au", "substrate_atoms": 32, "positions_from_the_learned_potential_A": [[2.2, 2.21, 7.18], [8.81, 0.01, 6.94], [0.0, 0.01, 10.09], [2.2, 2.21, 10.17], [2.2, 2.2, 13.23], [0.01, 8.8, 13.18], [8.77, 0.05, 16.25], [2.21, 2.21, 16.3], [2.2, 6.61, 7.18], [8.81, 4.41, 6.94], [0.0, 4.41, 10.09], [2.2, 6.61, 10.17], [2.2, 6.61, 13.33], [0.01, 4.42, 13.18], [8.76, 4.35, 16.25], [2.2, 6.61, 16.58], [6.6, 2.21, 7.18], [4.4, 0.01, 6.94], [4.41, 0.01, 10.09], [6.61, 2.21, 10.17], [6.61, 2.2, 13.14], [4.39, 8.8, 13.19], [4.46, 0.04, 16.25], [6.6, 2.2, 16.08], [6.6, 6.61, 7.18], [4.4, 4.41, 6.94], [4.41, 4.41, 10.09], [6.61, 6.61, 10.17], [6.61, 6.61, 13.23], [4.39, 4.42, 13.18], [4.46, 4.36, 16.25], [6.61, 6.61, 16.3], [2.24, 0.74, 28.9], [0.77, 2.21, 26.91], [2.24, 0.75, 24.87], [0.75, 2.22, 22.84], [2.24, 0.79, 20.85], [0.73, 2.21, 18.65], [5.17, 0.74, 28.9], [3.7, 2.21, 26.91], [5.18, 0.75, 24.87], [3.73, 2.22, 22.84], [5.18, 0.76, 20.76], [3.74, 2.21, 18.65], [8.11, 0.74, 28.9], [6.64, 2.21, 26.91], [8.11, 0.75, 24.87], [6.64, 2.22, 22.8], [8.11, 0.75, 20.75], [6.64, 2.21, 18.74], [2.24, 6.61, 28.9], [0.77, 8.08, 26.91], [2.24, 6.62, 24.87], [0.75, 8.11, 22.87], [2.24, 6.62, 20.98], [0.8, 8.06, 18.9], [5.17, 6.61, 28.9], [3.7, 8.08, 26.91], [5.18, 6.62, 24.87], [3.73, 8.11, 22.87], [5.23, 6.62, 20.85], [3.69, 8.06, 18.91], [8.11, 6.61, 28.9], [6.64, 8.08, 26.91], [8.11, 6.62, 24.87], [6.64, 8.11, 22.84], [8.07, 6.62, 20.84], [6.64, 8.12, 18.65], [2.24, 3.68, 28.9], [0.77, 5.15, 26.91], [2.24, 3.68, 24.87], [0.75, 5.13, 22.87], [2.24, 3.64, 20.84], [0.81, 5.18, 18.89], [5.17, 3.68, 28.9], [3.7, 5.15, 26.91], [5.18, 3.68, 24.87], [3.73, 5.13, 22.87], [5.18, 3.68, 20.75], [3.69, 5.18, 18.9], [8.11, 3.68, 28.9], [6.64, 5.15, 26.91], [8.11, 3.68, 24.87], [6.65, 5.13, 22.84], [8.11, 3.68, 20.74], [6.65, 5.11, 18.64]], "relaxed_positions_A": [[2.2, 2.21, 7.18], [8.81, 0.01, 6.94], [0.0, 0.01, 10.09], [2.2, 2.21, 10.17], [2.21, 2.21, 13.25], [0.01, 8.8, 13.22], [8.77, 0.06, 16.34], [2.22, 2.21, 16.38], [2.2, 6.61, 7.18], [8.81, 4.41, 6.94], [0.0, 4.41, 10.09], [2.2, 6.61, 10.17], [2.2, 6.61, 13.29], [0.01, 4.42, 13.22], [8.77, 4.36, 16.34], [2.2, 6.61, 16.61], [6.6, 2.21, 7.18], [4.4, 0.01, 6.94], [4.41, 0.01, 10.09], [6.61, 2.21, 10.17], [6.61, 2.21, 13.17], [4.4, 8.8, 13.23], [4.46, 0.05, 16.34], [6.61, 2.21, 16.14], [6.6, 6.61, 7.18], [4.4, 4.41, 6.94], [4.41, 4.41, 10.09], [6.61, 6.61, 10.17], [6.61, 6.61, 13.25], [4.4, 4.42, 13.23], [4.46, 4.37, 16.34], [6.62, 6.61, 16.38], [2.23, 0.74, 28.91], [0.76, 2.21, 26.91], [2.23, 0.75, 24.88], [0.74, 2.21, 22.88], [2.23, 0.81, 20.89], [0.72, 2.21, 18.71], [5.17, 0.74, 28.91], [3.7, 2.21, 26.91], [5.17, 0.75, 24.88], [3.73, 2.21, 22.88], [5.18, 0.76, 20.79], [3.74, 2.21, 18.71], [8.1, 0.74, 28.91], [6.64, 2.21, 26.91], [8.11, 0.75, 24.88], [6.64, 2.21, 22.82], [8.09, 0.76, 20.79], [6.63, 2.21, 18.78], [2.23, 6.61, 28.91], [0.76, 8.08, 26.91], [2.23, 6.62, 24.88], [0.74, 8.11, 22.9], [2.23, 6.62, 21.06], [0.81, 8.04, 18.99], [5.17, 6.61, 28.91], [3.7, 8.08, 26.91], [5.17, 6.62, 24.88], [3.73, 8.11, 22.9], [5.24, 6.62, 20.89], [3.66, 8.04, 19.01], [8.1, 6.61, 28.91], [6.64, 8.08, 26.91], [8.11, 6.62, 24.88], [6.64, 8.11, 22.88], [8.05, 6.62, 20.88], [6.64, 8.13, 18.71], [2.23, 3.68, 28.91], [0.76, 5.14, 26.91], [2.23, 3.68, 24.88], [0.74, 5.12, 22.9], [2.23, 3.62, 20.89], [0.81, 5.19, 18.99], [5.17, 3.68, 28.91], [3.7, 5.14, 26.91], [5.17, 3.68, 24.88], [3.73, 5.13, 22.9], [5.18, 3.67, 20.79], [3.66, 5.19, 19.0], [8.1, 3.68, 28.91], [6.64, 5.14, 26.91], [8.11, 3.68, 24.88], [6.64, 5.12, 22.88], [8.09, 3.67, 20.78], [6.63, 5.11, 18.71]], "largest_force_eV_per_A": 0.005}, "notes_on_the_results": {"warnings": ["GdSb has few states at its Fermi level, which its faces, strain or doping can therefore move, and it's calculated without spin–orbit coupling."]}, "run_times": ["structure search with the learned potential PET-MAD and D3 (86 atoms): 108 s on 16 vCPUs (AMD EPYC).", "r²SCAN+rVV10 relaxation of a slab in our DFT code, 2 runs (32 to 86 atoms): 58 to 1,646 s each on 16 vCPUs (Intel Xeon).", "r²SCAN+rVV10 single point of a slab in our DFT code (86 atoms): 1,849 s on 60 vCPUs (AMD EPYC).", "r²SCAN+rVV10 single point of a slab in our DFT code (32 atoms): 285 s on 16 vCPUs (Intel Xeon).", "r²SCAN+rVV10 relaxation of a slab in our DFT code (54 atoms): 92 s on 16 vCPUs (Intel Xeon).", "r²SCAN+rVV10 single point of a slab in our DFT code (54 atoms): 453 s on 16 vCPUs (Intel Xeon)."]}